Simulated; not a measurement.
{"material": "amorphous SiO₂/largely crystalline HfO₂ with an oxide layer of 75% Ce and 25% Sr", "family": "dipole layers between amorphous silica and largely crystalline hafnia", "design": {"dopant": "Sr", "codopant": "Ce", "share": 75}, "added_cations_1e14_per_cm2": {"Ce": 5.44, "Sr": 1.81}, "method": "Learned potentials made this structure. NEP89 quenched the two films, and PET-MAD relaxed them, and then, with every mass set to 25 u, melted the middle of the stack at 5000 K, held it at 3200 K for 4.5 ps, cooled it to 1400 K in 9 ps and then to 100 K, and relaxed it. r²SCAN at 500 eV (PAW, Γ point, dipole correction) then relaxed it for up to 12 steps, towards 0.12 eV/Å. Atoms tagged 0 stayed where the potentials put them, and those tagged 2 moved as one body. The undoped stacks' and crystalline oxides' values were calculated beforehand in the DFT code, with the same PAW files. A threshold shift is the vacuum step of a blank, which is the same stack with a layer of HfO₂, less this stack's.", "check_against_measurements": "This method missed its check: for six elements, differences between mean shifts were 0.32 V off, where 0.25 was allowed and predicting no change gives 0.44. That supports a large change's direction, and not its size. The other quantities are unchecked. No measured shift was compared for Ce. Measured with Sr alone, in other stacks: the most negative of five caps of unknown dose (Kirsch et al., Applied Physics Letters, 2008), whose shifts were 0.25 to 0.6 V in size (Sivasubramani et al., VLSI Symposium 2007).", "limits": "There is no silicon channel, gate metal or fixed charge, and the layer was put at the interface by hand. The potentials have no explicit long-range electrostatics. PET-MAD's energies favour large dipoles more than r²SCAN's do, so it probably exaggerates differences between layers. The slab's free faces can set its gap. The melt's height is fixed by an assumed volume for each oxide, which the added thickness mostly repeats.", "note": "This is one small glass. Its step scatters from glass to glass by 0.6 to 1.2 V, depending on the layer, so only the mean of many is a prediction. A state's shares are as the DFT code divides it among the atoms, and another division would give other shares.", "zero_of_the_shifts": "The blank only adds HfO₂ to HfO₂, which should shift nothing, yet its vacuum step lies 0.26 ± 0.05 V from that of the stack with no layer, for an unknown cause. So the zero of these shifts is unsure by about that much, and those from the blank were mostly more negative than the measured ones.", "threshold_shift_of_all_cells_V": {"mean": -0.599, "standard_error": 0.063, "cells": 122, "mean_from_the_stack_with_no_layer": -0.347}, "r2SCAN": {"vacuum_step_hafnia_less_silica_eV": -1.849, "slab_gap_eV": 0.206, "highest_filled_state_shares": {"O": 0.94, "Si": 0.04, "Hf": 0.0, "Ce": 0.0, "Sr": 0.01}, "lowest_empty_state_shares": {"O": 0.05, "Si": 0.0, "Hf": 0.0, "Ce": 0.95, "Sr": 0.0}, "threshold_shift_V": 0.299, "largest_force_left_eV_per_angstrom": 0.118, "dopants": {"Ce": {"effective_coordination_number": 4.97, "oxygen_bond_angstrom": 2.254, "share_of_its_oxygens_on_Si": 0.46, "share_of_its_oxygens_on_Hf": 0.61}, "Sr": {"effective_coordination_number": 4.03, "oxygen_bond_angstrom": 2.456, "share_of_its_oxygens_on_Si": 0.5, "share_of_its_oxygens_on_Hf": 0.25}}, "Si_O_Si_bridges": 39, "oxygens_on_one_Si": 18, "O_O_bonds": 0}, "structure_from_the_learned_potentials": {"cell_angstrom": [10.5, 10.5, 29.0], "elements": "O O Si O O O O O O O Si O O O Si Si O O Si Si O O Si Si O O Si O Si Si O Si Si Si Si Si O Si Si O Si O Si O O O O O Si O O O O O O Si O O O O O O O Si O O Si O O O O O Hf O O Hf O O O O O Hf Hf Hf O Hf O O O O Hf O O O Hf O O Hf Hf O O O O O O O Hf O O O Hf Hf Hf O O O O O O O O Hf O O O Hf Hf Hf O Hf O Hf O O Hf O O O O Hf Hf Hf O O Ce O Ce Ce O O O Ce Ce Sr O Sr O Ce O O O O O O O O", "tags": "0101110100101101000010010111110001110000000001010000111101111101111110002112122122111122222122111122112112122111211221212211211212222112112212211111111111111111111111", "positions_angstrom": [[8.918, 8.432, 8.196], [7.811, 1.554, 12.993], [9.775, 1.052, 6.962], [2.133, 0.792, 17.313], [7.222, 7.706, 10.169], [8.593, 7.74, 14.863], [4.837, 8.443, 7.794], [7.347, 9.41, 16.434], [6.283, 1.078, 8.41], [0.777, 1.049, 6.375], [8.111, 9.3, 14.945], [5.702, 6.305, 5.365], [1.178, 10.411, 10.495], [4.911, 6.644, 9.794], [7.134, 6.383, 6.238], [6.258, 1.649, 16.844], [3.78, 4.45, 5.11], [2.109, 9.531, 5.25], [1.842, 8.138, 6.091], [5.511, 2.351, 7.764], [2.737, 9.541, 12.4], [2.535, 3.349, 7.064], [4.111, 5.93, 5.761], [7.914, 3.959, 10.203], [6.579, 3.515, 7.541], [6.304, 5.725, 15.663], [0.552, 1.183, 9.722], [3.59, 4.604, 12.086], [2.762, 10.352, 11.014], [8.504, 8.65, 9.765], [4.159, 5.885, 7.385], [8.142, 3.76, 7.263], [2.794, 3.078, 8.633], [6.447, 4.113, 15.363], [2.363, 5.067, 11.07], [10.243, 3.364, 11.791], [8.94, 2.442, 6.663], [2.239, 0.499, 5.948], [9.228, 8.556, 6.605], [8.087, 7.658, 5.836], [5.133, 6.892, 8.228], [8.111, 5.044, 6.238], [3.501, 2.99, 5.8], [4.367, 2.756, 8.833], [4.866, 2.257, 6.29], [3.296, 1.378, 11.299], [2.849, 6.98, 5.442], [6.748, 5.023, 10.504], [3.508, 9.333, 8.123], [3.264, 0.193, 7.229], [6.653, 6.576, 7.78], [2.259, 8.384, 7.66], [7.1, 9.573, 13.654], [2.086, 6.593, 11.175], [10.355, 2.121, 10.815], [6.63, 0.452, 12.916], [0.204, 7.961, 6.148], [2.479, 4.339, 9.612], [7.329, 2.45, 10.298], [7.992, 10.215, 9.811], [5.197, 0.916, 13.576], [3.22, 9.334, 18.637], [8.663, 4.085, 8.774], [6.942, 0.896, 9.934], [9.634, 8.362, 10.796], [9.008, 4.274, 11.346], [6.249, 6.569, 10.732], [1.802, 1.899, 9.021], [0.182, 2.577, 15.773], [9.102, 10.183, 6.353], [2.8, 1.732, 5.017], [9.939, 0.973, 8.582], [10.308, 8.105, 23.556], [1.072, 8.422, 19.468], [5.773, 3.276, 16.671], [6.808, 2.858, 23.559], [7.46, 1.324, 17.943], [1.561, 4.151, 23.93], [3.308, 1.382, 22.169], [4.715, 8.298, 15.381], [10.306, 9.357, 21.972], [3.308, 2.856, 23.556], [8.86, 1.964, 14.687], [1.121, 9.499, 17.729], [10.173, 0.53, 18.281], [8.521, 9.759, 18.186], [8.558, 1.712, 23.983], [3.308, 6.633, 22.171], [6.809, 6.632, 22.17], [8.556, 9.401, 23.931], [8.558, 5.52, 22.458], [1.614, 6.09, 20.395], [10.309, 6.635, 22.167], [1.557, 1.71, 23.981], [3.339, 0.806, 19.171], [8.585, 0.289, 20.327], [5.62, 5.474, 20.061], [10.306, 6.831, 19.714], [3.308, 8.106, 23.558], [5.058, 1.71, 23.982], [7.027, 1.475, 15.465], [9.857, 8.67, 17.228], [10.307, 1.384, 22.17], [8.342, 2.706, 20.211], [3.284, 6.562, 18.204], [5.059, 6.96, 23.983], [6.81, 7.63, 20.054], [6.807, 9.356, 21.974], [10.307, 4.107, 21.976], [4.974, 0.738, 17.295], [6.782, 1.212, 19.854], [10.164, 1.665, 19.975], [6.809, 8.105, 23.557], [1.591, 0.755, 20.249], [0.291, 5.666, 15.299], [5.054, 4.151, 23.931], [8.554, 4.152, 23.933], [0.165, 6.188, 17.889], [6.808, 1.383, 22.171], [4.93, 0.61, 20.374], [8.56, 6.96, 23.983], [5.058, 0.27, 22.458], [1.892, 8.371, 16.276], [5.831, 2.972, 19.304], [3.308, 4.106, 21.973], [7.367, 4.322, 19.614], [1.299, 2.665, 17.402], [1.557, 0.271, 22.455], [3.046, 2.773, 18.811], [5.058, 5.521, 22.458], [5.057, 9.4, 23.931], [8.556, 0.271, 22.458], [6.808, 4.105, 21.975], [6.629, 9.6, 19.078], [2.98, 7.649, 19.955], [1.556, 9.401, 23.929], [2.836, 2.478, 14.042], [8.767, 8.233, 19.593], [3.308, 9.355, 21.973], [10.308, 2.856, 23.559], [1.786, 6.379, 16.56], [1.557, 5.521, 22.458], [1.557, 6.96, 23.983], [6.119, 0.479, 11.309], [5.282, 8.671, 17.36], [5.861, 6.79, 12.28], [4.504, 2.665, 12.443], [4.821, 6.433, 14.046], [0.222, 3.193, 18.911], [5.518, 3.988, 14.032], [8.05, 3.899, 15.185], [8.725, 6.122, 16.326], [4.25, 4.442, 18.529], [0.723, 8.072, 12.289], [1.099, 4.262, 11.872], [3.285, 10.397, 14.663], [9.266, 10.46, 14.909], [1.506, 3.983, 14.353], [2.314, 4.278, 16.768], [2.897, 5.947, 14.81], [4.886, 7.975, 20.253], [8.08, 4.841, 17.842], [3.534, 9.713, 9.7], [8.49, 5.858, 20.385], [6.587, 7.182, 18.114], [10.136, 2.92, 13.329]]}, "structure_after_r2SCAN": {"cell_angstrom": [10.5, 10.5, 29.0], "elements": "O O Si O O O O O O O Si O O O Si Si O O Si Si O O Si Si O O Si O Si Si O Si Si Si Si Si O Si Si O Si O Si O O O O O Si O O O O O O Si O O O O O O O Si O O Si O O O O O Hf O O Hf O O O O O Hf Hf Hf O Hf O O O O Hf O O O Hf O O Hf Hf O O O O O O O Hf O O O Hf Hf Hf O O O O O O O O Hf O O O Hf Hf Hf O Hf O Hf O O Hf O O O O Hf Hf Hf O O Ce O Ce Ce O O O Ce Ce Sr O Sr O Ce O O O O O O O O", "tags": "0101110100101101000010010111110001110000000001010000111101111101111110002112122122111122222122111122112112122111211221212211211212222112112212211111111111111111111111", "positions_angstrom": [[8.918, 8.432, 8.196], [7.961, 1.333, 12.834], [9.775, 1.052, 6.962], [2.361, 0.463, 17.049], [7.244, 7.739, 10.149], [8.82, 7.486, 14.542], [4.837, 8.443, 7.794], [7.551, 9.056, 16.188], [6.283, 1.078, 8.41], [0.777, 1.049, 6.375], [8.291, 9.027, 14.686], [5.702, 6.305, 5.365], [1.134, 10.383, 10.468], [4.926, 6.653, 9.799], [7.134, 6.383, 6.238], [6.441, 1.332, 16.635], [3.78, 4.45, 5.11], [2.109, 9.531, 5.25], [1.842, 8.138, 6.091], [5.511, 2.351, 7.764], [2.653, 9.435, 12.384], [2.535, 3.349, 7.064], [4.111, 5.93, 5.761], [7.911, 3.948, 10.192], [6.579, 3.515, 7.541], [6.338, 5.456, 15.565], [0.567, 1.173, 9.693], [3.603, 4.419, 12.124], [2.692, 10.24, 11.0], [8.557, 8.649, 9.766], [4.159, 5.885, 7.385], [8.142, 3.76, 7.263], [2.794, 3.078, 8.633], [6.577, 3.88, 15.192], [2.428, 5.015, 11.106], [10.248, 3.356, 11.74], [8.94, 2.442, 6.663], [2.239, 0.499, 5.948], [9.228, 8.556, 6.605], [8.087, 7.658, 5.836], [5.133, 6.892, 8.228], [8.111, 5.044, 6.238], [3.501, 2.99, 5.8], [4.367, 2.756, 8.833], [4.866, 2.257, 6.29], [3.261, 1.256, 11.278], [2.849, 6.98, 5.442], [6.758, 5.027, 10.45], [3.508, 9.333, 8.123], [3.264, 0.193, 7.229], [6.653, 6.576, 7.78], [2.259, 8.384, 7.66], [7.232, 9.349, 13.45], [2.249, 6.545, 11.345], [10.359, 2.152, 10.734], [6.744, 0.27, 12.815], [0.204, 7.961, 6.148], [2.5, 4.343, 9.622], [7.299, 2.447, 10.307], [8.061, 10.226, 9.832], [5.331, 0.712, 13.526], [3.448, 9.007, 18.421], [8.663, 4.085, 8.774], [6.979, 0.882, 9.9], [9.687, 8.315, 10.783], [8.978, 4.252, 11.373], [6.297, 6.576, 10.677], [1.834, 1.879, 9.02], [0.334, 2.282, 15.608], [9.102, 10.183, 6.353], [2.8, 1.732, 5.017], [9.939, 0.973, 8.582], [10.529, 7.747, 23.302], [1.301, 8.093, 19.253], [5.913, 2.947, 16.441], [7.029, 2.499, 23.304], [7.667, 1.0, 17.705], [1.782, 3.792, 23.676], [3.529, 1.024, 21.915], [4.864, 7.994, 15.192], [10.527, 8.998, 21.718], [3.529, 2.498, 23.302], [9.023, 1.715, 14.524], [1.34, 9.196, 17.542], [10.386, 0.212, 18.04], [8.744, 9.447, 17.927], [8.779, 1.353, 23.729], [3.529, 6.275, 21.917], [7.03, 6.274, 21.916], [8.777, 9.042, 23.676], [8.779, 5.162, 22.204], [1.844, 5.757, 20.158], [10.53, 6.276, 21.913], [1.778, 1.351, 23.727], [3.591, 0.479, 18.906], [8.807, -0.041, 20.083], [5.776, 5.084, 19.799], [10.517, 6.531, 19.555], [3.529, 7.748, 23.304], [5.278, 1.352, 23.728], [7.219, 1.155, 15.268], [10.075, 8.349, 16.979], [10.528, 1.025, 21.916], [8.567, 2.376, 19.963], [3.499, 6.22, 17.991], [5.28, 6.602, 23.728], [7.068, 7.335, 19.83], [7.028, 8.997, 21.72], [10.528, 3.749, 21.722], [5.173, 0.408, 17.099], [7.0, 0.872, 19.617], [10.389, 1.335, 19.746], [7.03, 7.747, 23.303], [1.823, 0.41, 19.978], [0.391, 5.408, 15.178], [5.275, 3.792, 23.677], [8.775, 3.794, 23.678], [0.283, 5.87, 17.73], [7.029, 1.025, 21.917], [5.153, 0.27, 20.132], [8.781, 6.601, 23.729], [5.279, -0.089, 22.204], [2.101, 8.049, 16.113], [6.047, 2.629, 19.034], [3.529, 3.748, 21.718], [7.59, 3.973, 19.368], [1.512, 2.338, 17.184], [1.778, -0.088, 22.201], [3.292, 2.458, 18.548], [5.279, 5.162, 22.204], [5.278, 9.042, 23.677], [8.777, -0.087, 22.203], [7.028, 3.747, 21.72], [6.862, 9.274, 18.846], [3.206, 7.328, 19.752], [1.777, 9.042, 23.674], [2.996, 2.23, 13.971], [9.014, 7.936, 19.351], [3.529, 8.996, 21.719], [10.529, 2.498, 23.304], [1.917, 6.078, 16.45], [1.778, 5.162, 22.204], [1.778, 6.602, 23.729], [6.115, 0.43, 11.243], [5.494, 8.322, 17.134], [5.946, 6.763, 12.241], [4.612, 2.42, 12.326], [4.854, 6.126, 13.86], [0.47, 2.859, 18.707], [5.667, 3.776, 13.846], [8.167, 3.662, 15.0], [8.891, 5.899, 16.145], [4.5, 4.124, 18.261], [0.651, 7.918, 12.4], [1.094, 4.264, 11.834], [3.42, 10.163, 14.579], [9.443, 10.192, 14.663], [1.663, 3.749, 14.19], [2.476, 3.989, 16.579], [2.972, 5.677, 14.701], [5.128, 7.616, 19.964], [8.212, 4.48, 17.596], [3.508, 9.645, 9.708], [8.684, 5.538, 20.133], [6.879, 6.867, 17.898], [10.228, 2.806, 13.242]]}, "run_times": ["melt and quench of 2 cells with the learned potential PET-MAD, 64 runs (166 atoms): 2,033 to 5,588 s each on 4 vCPUs (AMD EPYC, Intel Xeon).", "r²SCAN relaxation, 128 runs (166 atoms): 487 to 14,001 s each on 16 vCPUs (AMD EPYC, Intel Xeon).", "HSE06 single point, 4 runs (166 atoms): 531 to 1,068 s each on 16 vCPUs (AMD EPYC, Intel Xeon)."]}